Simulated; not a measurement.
{"film": "amorphous In–Zn oxide (In:Zn = 1:1)", "defect": "an oxygen vacancy", "method": "Plane-wave PAW DFT in VASP 6.6.1, with the potentials In_d, Ga_d_GW, Zn, O and H, at 450 eV, in a periodic amorphous cell of about 72 metal atoms, made self-consistent at the one k-point (¼, ¼, ¼). Each run begins with a rough one in PBEsol, which in a charged cell gives a BRMIX warning, as it starts from neutral atoms. Every run is a single point at a structure that r²SCAN relaxed in our DFT code, in a cell that a learned potential had quenched. A defect's structure is a minimum from a search about one site. It needn't be the lowest there, nor its charge the stable one. The cell has one defect for about 100 O, and a uniform background cancels any charge. Its O are matched to the perfect film's by the least movement, which also names any vacant site, and a distance from the defect is from the nearest of that site and its H. r²SCAN and LAK are meta-GGAs, and HSE06 is a screened hybrid. A quadrupole coupling, as NMR sees it, is C_Q = eQV_zz/h, where V_zz is the largest principal value in size of the electric field gradient at the nucleus, with the atoms at rest and no spin. η is that tensor's asymmetry, from 0 to 1, and near 1 the sign of C_Q means little. Q is 2.85783 for ²H, −25.58 for ¹⁷O, 772 for ¹¹⁵In, 107 for ⁷¹Ga and 122 for ⁶⁷Zn, in mb (Pyykkö, Mol. Phys. 116, 1328, 2018), the last good to 8%. The cores are frozen, so their polarisation is left out. The atoms described are any H, any hydroxyl's O, the nearest metal to any H on metal and, where electrons are trapped, the nearby metal or pair of metals whose spheres gain most s electrons in r²SCAN. Beside an H, those must also match the metals that hold the electrons in our DFT code. If that leaves no O or no metal, the most changed one is added, which is that within 4 Å whose 1s level the defect moves most, up or down. In, Ga and Zn count as bonded to O within 2.65, 2.35 and 2.5 Å, and to H within 2.45, 2.2 and 2.25, and H to O within 1.3.", "film's_making": "The film is modelled by 7 cubic, periodic and stoichiometric cells of 162 atoms, with no surface and no hydrogen of their own. A learned potential cooled each from a melt, at 10 K/ps from 1,900 to 700 K, at no pressure. 5 more of this film's cells were dropped for beginning to crystallise. r²SCAN relaxed the cells to zero pressure, though a cube keeps a shear stress of about 1 GPa, and aged them: it put a vacancy (neutral, and +2) or a proton at each O, or a hydride beside each metal atom, relaxed, undid that and relaxed again, and kept any form that was over 0.04 eV lower with no O–O or metal–metal bond. A wider search can still find lower ones. A sputtered or ALD film isn't made so, and its structure may differ.", "known_errors": "Against PySCF's r²SCAN with all electrons in 11 small molecules, the gradients at In, Ga and Zn were on average 10 to 12% too small with the usual potentials, and 2 to 4% with semicore ones, which free the next s and p shells. With either they were about 4% too small at O, and 3% too large at H. In four cells of amorphous InGaZnO₄, semicore potentials raised In's by 10%, Ga's by 9% and Zn's by 4%. No value here is corrected for that. In five defects' cells with the usual potentials, a cutoff of 600 eV or four k-points moved an element's in r²SCAN by under 1% on average. No larger cell was tried, and no second code has repeated a film.", "lab_check": "Against seven measured couplings of Zn, Ga and O in crystalline oxides and hydroxides, r²SCAN's median miss was 20%, which misses our bar of 15%, LAK's 20% and HSE06's 18%. r²SCAN's were 20 to 26% too small at three Ga, 43% at the one Zn, and up to 17% too large at three O. With semicore potentials, which we tried afterwards, its median miss was 18%. We found none at In or H, or in a film.", "series": "Quadrupole couplings: oxygen vacancies in amorphous In–Zn oxide (In:Zn = 1:1)", "cell": {"name": "cell 4, site 109", "atoms_with_no_defect": "In36 Zn36 O90", "side_Å": 12.76, "film's_density_g/cm³": 6.32}, "charge": "+2", "metals_about_the_vacant_site_in_the_perfect_film": "In4", "atoms_within_4_Å_of_the_defect_or_described_below,_by_their_numbers_in_this_cell,_xyz_in_Å": "the vacant site: 0.00 0.00 0.00; In 32: 1.53 -1.36 0.33; In 20: -0.01 2.25 -0.23; O 126: -2.25 -0.88 0.63; O 156: -0.50 1.73 1.78; O 97: 0.36 -1.44 2.14; In 2: -1.31 -0.06 2.25; O 121: -1.83 1.57 -1.15; In 3: -2.18 -0.49 -1.55; O 82: 2.09 -0.86 -1.60; O 88: -0.49 -0.20 -2.81; Zn 71: 1.25 0.64 -2.70; O 147: 2.78 0.10 1.44; O 86: 0.61 2.58 -2.32; O 110: 1.74 3.15 0.61; O 154: 0.98 -3.48 -0.51; O 145: -2.28 -2.57 -1.29; Zn 69: -3.93 0.26 0.71", "about_this_form": ["The film doesn't go back once this defect is undone, so its changes include a lasting rearrangement."], "nuclei": [{"nucleus": "¹⁷O of atom 156", "is": "the most changed O within 4 Å", "neighbours_(and_how_many_O_each_metal_has)": "Zn at 1.96 Å (4 O), In at 2.03 Å (5 O), In at 2.13 Å (5 O)", "from_the_defect_Å": 2.53, "in_the_perfect_film": "Zn at 2.00 Å (4 O), Zn at 2.04 Å (4 O), In at 2.11 Å (5 O), In at 2.29 Å (5 O)", "moved_from_there_Å": 0.62, "in_the_perfect_film_in_r²SCAN": {"C_Q_MHz": -2.56, "η": 0.74}, "C_Q_MHz": {"r²SCAN": 5.29, "LAK": 4.91, "HSE06": 5.57}, "η": {"r²SCAN": 0.12, "LAK": 0.09, "HSE06": 0.16}}, {"nucleus": "⁶⁷Zn of atom 69", "is": "the most changed metal within 4 Å", "neighbours": "O at 1.91, 1.94, 2.03 and 2.03 Å; nearest metal Zn at 2.94 Å", "from_the_defect_Å": 4.0, "in_the_perfect_film": "O at 1.91, 1.95, 1.96 and 1.97 Å; nearest metal Zn at 2.86 Å", "moved_from_there_Å": 0.3, "in_the_perfect_film_in_r²SCAN": {"C_Q_MHz": 23.9, "η": 0.77}, "C_Q_MHz": {"r²SCAN": 34.8, "LAK": 35.4, "HSE06": 35.2}, "η": {"r²SCAN": 0.21, "LAK": 0.21, "HSE06": 0.24}}], "other_atoms_within_4_Å": {"columns": "the atom (and its neighbours), its distance from the defect in Å, C_Q in MHz in the perfect film in r²SCAN, the same here in r²SCAN, LAK and HSE06, and η here in r²SCAN", "rows": ["In 32 (5 O) 2.07 201 -297 -295 -320 0.66", "In 20 (5 O) 2.26 -188 145 142 163 0.72", "O 126 (In3Zn) 2.50 2.88 2.49 2.28 2.70 0.36", "O 97 (In3, was In3Zn) 2.60 2.47 3.17 2.95 3.38 0.82", "In 2 (5 O) 2.61 180 209 209 221 0.05", "O 121 (In3) 2.67 3.05 4.43 4.17 4.63 0.13", "In 3 (6 O) 2.72 -258 199 197 208 0.89", "O 82 (InZn3) 2.77 3.20 -4.18 -4.00 -4.42 0.89", "O 88 (In2Zn) 2.86 3.95 5.03 4.66 5.27 0.16", "Zn 71 (4 O) 3.04 16.4 14.0 14.3 14.3 0.53", "O 147 (In3Zn, was In3Zn2) 3.13 -1.72 2.82 2.64 3.02 0.62", "O 86 (In3Zn) 3.52 -2.04 -2.40 -2.29 -2.53 0.18", "O 110 (In3) 3.65 5.42 5.87 5.45 6.20 0.28", "O 154 (In3Zn) 3.65 -2.69 -2.29 2.24 -2.42 0.99", "O 145 (In3Zn) 3.67 2.81 2.57 2.41 2.71 0.56"]}, "run_times": ["r²SCAN ground state, with core levels and field gradients, in VASP, 2 runs (161 to 162 atoms): 439 to 668 s each on 16 vCPUs (Intel Xeon).", "LAK ground state, with core levels and field gradients, in VASP (161 atoms): 982 s on 16 vCPUs (AMD EPYC).", "HSE06 ground state, with core levels and field gradients, in VASP (161 atoms): 2,607 s on 16 vCPUs (AMD EPYC)."]}